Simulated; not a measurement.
{"formula": "Zr2CuSb3", "space_group": "P-4m2", "property": "phonon-limited electrical resistivity", "method": {"name": "Harmonic phonons and their coupling to the electrons by linear response in PBEsol, with spin–orbit coupling, and then the Boltzmann equation, whose result our own script scales to the converged plasma energy", "program": "dft", "known_error": "In our tests on 16 heavy metals it gave 0.6 to 1.3 times the measured resistivities, and typically 0.85 times."}, "notes": ["The mesh of phonons stands for a supercell 12 Å wide. The electrons' smearing of 0.4 eV, with which the phonons were calculated, can hide a weak charge-density wave. For the sums over the Fermi surface, the phonons and their coupling were interpolated onto a much denser mesh.", "The resistivity that is given without an axis is the inverse of the conductivity's mean over directions, the mean free path is a mean too, and the plasma energy a root mean square.", "The mean free path isn't scaled to the converged plasma energy, and its convergence with the mesh for the Fermi surface wasn't checked. With an eighth of the points on the mesh for the Fermi surface, the resistivity comes out within 1%, and the wire's differs by under 1%. The full mesh's density of states is within 3% of the converged one. The phonons' own mesh wasn't refined. At q = (0.5, 0, 0), q = (0.5, 0, 0.5), q = (0.5, 0.5, 0) and q = (0.5, 0.5, 0.5) in the reciprocal axes of the cell that is given, where a distortion would double the primitive cell, the phonons are merely interpolated, so an instability there could be missed.", "In our tests on 19 superconductors, which were without spin–orbit coupling, λ in PBEsol missed the value inferred from experiment by a factor of 1.4 on average.", "It's in PBEsol since we don't run r²SCAN's linear response with spin–orbit coupling."], "caution": "Some of these results are doubtful; see the notes after them.", "values": {"resistivity_300K_microohm_cm": 45, "resistivity_by_axis_300K_microohm_cm": {"a": 34, "c": 130}, "resistivity_rise_300K_percent_per_K": 0.35, "resistivity_77K_microohm_cm": 8.2, "resistivity_of_8nm_wire_along_best_of_three_axes_300K_microohm_cm": 55, "current_weighted_mean_free_path_300K_nm": 4.9, "drude_lifetime_300K_fs": 9.1, "electronic_thermal_conductivity_by_wiedemann_franz_300K_W_per_m_K": 16, "plasma_energy_eV": 3.4, "plasma_energy_by_axis_eV": {"a": 4.0, "c": 1.9}, "root_mean_square_fermi_speed_1e6_m_per_s": 0.4, "states_of_both_spins_at_fermi_level_per_eV_per_atom": 0.59, "electron_phonon_coupling_lambda": 0.43, "transport_electron_phonon_coupling": 0.47, "phonon_energy_below_which_half_of_the_transport_coupling_lies_meV": 13, "phonon_energy_below_which_half_of_the_resistivity_at_77K_lies_meV": 12}, "structure": {"cell": {"a": 3.926, "c": 8.633}, "sites": [["Zr", "2g", 0, 0.5, 0.2634], ["Cu", "1a", 0, 0, 0], ["Sb", "1b", 0.5, 0.5, 0], ["Sb", "2g", 0, 0.5, 0.623]], "relaxed_in": "r²SCAN", "starting_structure": "a measured one from the Crystallography Open Database"}, "ground_state": {"method": "r²SCAN", "program": "dft", "energy_above_hull_meV_per_atom": 65, "magnetic_order": "none"}, "notes_on_the_results": {"notes": ["The values aren't for the structure given, but for the one to which it relaxes again in PBEsol without spin–orbit coupling, where its volume is 3.5% smaller.", "In μΩ cm, the resistivity is 1207 times the transport coupling, λ_tr, over the square of the plasma energy in eV, times 0.97 for how fully 300 K excites the phonons, and times 0.99 for the rest: the current favours the states that scatter least, and the bands change within kT of the Fermi level. The rise with temperature and the value at 77 K are by Ziman's formula, which at 77 K lay 10 to 80% above the full Boltzmann equation in our tests.", "The wire is a square one along a, the best of three directions at right angles, whose walls scatter every electron diffusely. Wires in other directions may differ: in our two tests on cubic metals, they gave up to 7% more in NiAl, and about twice as much in ReO₃."]}, "run_times": {"this_property": ["PBEsol single point, 2 runs (6 atoms): 4 s (64 k-points) and 13 s (648 k-points) on 4 vCPUs (AMD EPYC).", "PBEsol relaxation (6 atoms, 294 k-points, 5 steps): 12 s on 4 vCPUs (AMD EPYC).", "PBEsol+SOC DFPT electron–phonon coupling with its ground state, Boltzmann resistivity and Eliashberg equations (6 atoms, 486 k-points, 18-point q-mesh, 9,216-point fine k- and q-mesh): 50 min on 60 vCPUs (Intel Xeon).", "Together these used 50 vCPU-hours."]}}